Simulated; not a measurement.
{"formula": "Fr2AgAmBr6", "space_group": "Fm-3m", "property": "refractive index and optical absorption", "method": {"name": "r²SCAN+rVV10 by independent particles, moved to HSE06's gap, without excitons, local fields, phonons or spin–orbit coupling", "program": "dft", "known_error": "We have no test on magnets, and in our tests on 54 other crystals with direct gaps over 1.2 eV, it missed the refractive index measured below the gap by 3% on average."}, "notes": ["Spin–orbit coupling, which is left out, splits a partly filled f shell, and may change the gap and this spectrum markedly.", "The onsets share the error of HSE06's gap. We have no test on such magnets, and in our tests on four magnetic dioxides of actinides HSE06 missed the measured gap by 0.3 eV on average.", "The remaining notes are on the crystal's structure and ground state.", "Nearly all the compounds of Am and Fr from which the hull is built are copies of like elements' compounds, so a missing competing phase is likelier than usual.", "A partly filled 5f shell has several states in r²SCAN, and a calculation can end in one that is up to 0.1 eV per atom above the lowest, with another gap and another ranking of the magnetic orders. In our tests against measurement, r²SCAN bound trivalent americium too weakly, by about 0.8 eV for each Am atom, and tetravalent by 0.4. So it can make americium divalent where it really isn't.", "The ground state's moments on americium are the spins alone, without the orbital moments that spin–orbit coupling brings. In trivalent americium, the usual kind, the orbital moment cancels the spin, so americium may really have no moment.", "r²SCAN puts the filled 5f levels of americium too high and the empty ones too low, so the real gap may be much wider than r²SCAN's, as it was by 1.5 to 2 eV in our tests of three dioxides.", "r²SCAN+rVV10 can choose the wrong magnetic order, or give one to a crystal that really has none."], "caution": "Some of these results are doubtful; see the notes after them.", "values": {"refractive_index_at_long_wavelengths": 1.9, "electronic_permittivity": 3.61, "refractive_index_at_589_nm": 2.16, "abbe_number": null, "onset_of_direct_absorption_at_1_per_μm_eV": 2.06, "onset_above_band_gap_eV": 0.06, "onset_of_direct_absorption_at_10_per_μm_eV": 2.95, "direct_absorption_at_589_nm_per_μm": 2.8, "efficiency_of_an_ideal_solar_cell_0.5_μm_thick_by_direct_absorption_percent": 18.4}, "structure": {"cell": {"a": 11.298}, "sites": [["Fr", "8c", 0.25, 0.25, 0.25], ["Ag", "4a", 0, 0, 0], ["Am", "4b", 0.5, 0.5, 0.5], ["Br", "24e", 0.2485, 0, 0]], "relaxed_in": "r²SCAN+rVV10", "starting_structure": "a guess, made by putting other elements into another crystal's structure, with its cell estimated from like compounds, by learned potentials and a fit to DFT's volumes"}, "ground_state": {"method": "r²SCAN+rVV10", "program": "dft", "energy_above_hull_meV_per_atom": 0, "magnetic_order": "antiferromagnetic"}, "notes_on_the_results": {"notes": ["Every transition is moved up by 1.71 eV, which makes the least direct gap 2.04 eV, as in HSE06. The band gap in HSE06 is 2.00 eV, and without phonons nothing is absorbed between the two.", "The transition across r²SCAN+rVV10's least direct gap is forbidden or nearly so: its Kane energy 2|p|²/m is under 0.01 eV. No transition at that point up to 3.0 eV higher has a mean Kane energy of 1 eV.", "Some polarisation reaches 1 per μm at 2.05 eV, and at 2.25 eV all of them do, a spread of 0.20 eV.", "Up to 9 eV, the mean ε₂, smoothed by 0.1 eV, has peaks of 0.89 at 2.3 eV, 1.9 at 3.1 eV, 2.1 at 6.4 eV and 3.4 at 7.7 eV.", "Light of 589 nm lies above the direct gap, so the index there is the real part of a complex one, which we haven't tested and which can change fast with the wavelength. The mean index doesn't rise from 656 nm to 486, where it is 2.02 and 1.78, so it has no Abbe number.", "Sunlight (AM1.5G) offers 14.5 mA/cm² above the band gap of 2.00 eV, of which a film 500 nm thick on a mirror, with no reflection at its front, absorbs 11.8. With only the radiative loss of a perfect absorber with that gap, a film's efficiency would be 18.4%. That is as uncertain as the absorption near the edge.", "The shift exceeds the gap that it corrects, so the strength of the absorption near the edge is uncertain. Where that absorption is strong, the index is uncertain too, even at long wavelengths. In a magnet one shift for all transitions is crude, and those within an ion's own shell, which colour many such crystals, are missing. Its magnetic order, with its orbitals, has less symmetry than the given structure, and so adds to any difference between polarisations. Domains, or warmth, would average that part out. With Am, spin–orbit coupling could lower the edge by anything from almost nothing to about 1.2 eV, and no value from this spectrum is corrected for that. If p, d or f levels of Am form a band edge, spin–orbit coupling mixes them, which can brighten a weak or forbidden transition, though not one that parity forbids, and can shrink the spread between polarisations. r²SCAN+rVV10 misplaces the f levels of Am, so the transitions from or to them are unreliable.", "The order of its spins splits polarisations that the given structure makes alike, so the spread of the onsets is unsure, and the birefringence may owe something to that order.", "The remaining notes are on the crystal's structure and ground state.", "A distortion to a lower symmetry strains the crystal by up to 1.0% and shifts atoms by up to 0.02 Å, which is averaged out in the structure that is given."]}, "run_times": {"this_property": ["HSE06 single point with band energies, 2 runs (20 atoms, 9 k-points, bands at 3 k-points, spin-polarised): 8.5 to 14 min each on 32 vCPUs (Intel Xeon).", "PBEsol+U single point, 2 runs (20 atoms, 4 k-points, spin-polarised): 31 to 39 s each on 4 vCPUs (Intel Xeon).", "PBEsol+U search for the lowest filling of the orbitals (20 atoms, 4 k-points, spin-polarised, light settings): 97 s on 4 vCPUs (Intel Xeon).", "r²SCAN+rVV10 single point with independent-particle optics, 2 runs (20 atoms, 64 k-points, spin-polarised): 7.4 min (1 k-point for the optics, 51 empty bands) and 3.2 h (146 empty bands, k·p interpolation between the k-points) on 16 vCPUs (Intel Xeon).", "Together these used 65 vCPU-hours."]}}